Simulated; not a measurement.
{"material": "amorphous SiO₂/largely crystalline HfO₂ with an oxide layer of 50% Gd and 50% Y", "family": "dipole layers between amorphous silica and largely crystalline hafnia", "design": {"dopant": "Y", "codopant": "Gd", "share": 50}, "added_cations_1e14_per_cm2": {"Gd": 3.63, "Y": 3.63}, "method": "Learned potentials made this structure. NEP89 quenched the two films, and PET-MAD relaxed them, and then, with every mass set to 25 u, melted the middle of the stack at 5000 K, held it at 3200 K for 4.5 ps, cooled it to 1400 K in 9 ps and then to 100 K, and relaxed it. r²SCAN in VASP at 420 eV (PAW, Γ point, dipole correction) then relaxed it for up to 12 steps, towards 0.12 eV/Å. Atoms tagged 0 stayed where the potentials put them, and those tagged 2 moved as one body. A threshold shift is the vacuum step of a blank, which is the same stack with a layer of HfO₂, less this stack's. The learned potential is poor for open 4f shells, so it melted Y in place of Gd, and only the DFT relaxation tells the two apart. There Gd is trivalent, with its 4f electrons held in the core, so their levels are left out of the gap. Our DFT code has no PAW file of Eu, Gd or Yb with 4f in the core, so VASP calculated these cells. The undoped ones are our DFT code's.", "check_against_measurements": "This method missed its check: for six elements, differences between mean shifts were 0.32 V off, where 0.25 was allowed and predicting no change gives 0.44. That supports a large change's direction, and not its size. The other quantities are unchecked. Measured with Gd alone, in other stacks: about −0.35 V from a cap of unknown dose, though +0.11 V without the gate's silicon overlayer (Caraveo-Frescas et al., Applied Physics Letters, 2012). Measured with Y alone, in other stacks: −0.14 V for 0.1 nm of its oxide, and −0.22 V for 0.7 nm (Zheng et al., IEEE Transactions on Electron Devices, 2022).", "limits": "There is no silicon channel, gate metal or fixed charge, and the layer was put at the interface by hand. The potentials have no explicit long-range electrostatics. PET-MAD's energies favour large dipoles more than r²SCAN's do, so it probably exaggerates differences between layers. The slab's free faces can set its gap. The melt's height is fixed by an assumed volume for each oxide, which the added thickness mostly repeats.", "note": "This is one small glass. Its step scatters from glass to glass by 0.6 to 1.2 V, depending on the layer, so only the mean of many is a prediction. A state's shares are of its weight inside VASP's PAW spheres, and another division would give other shares.", "zero_of_the_shifts": "The blank only adds HfO₂ to HfO₂, which should shift nothing, yet its vacuum step lies 0.26 ± 0.05 V from that of the stack with no layer, for an unknown cause. So the zero of these shifts is unsure by about that much, and those from the blank were mostly more negative than the measured ones.", "threshold_shift_of_all_cells_V": {"mean": -0.5, "standard_error": 0.072, "cells": 128, "mean_from_the_stack_with_no_layer": -0.236}, "r2SCAN": {"vacuum_step_hafnia_less_silica_eV": -0.183, "slab_gap_eV": 4.368, "highest_filled_state_shares": {"O": 0.95, "Si": 0.0, "Hf": 0.05, "Gd": 0.0, "Y": 0.0}, "lowest_empty_state_shares": {"O": 0.21, "Si": 0.04, "Hf": 0.44, "Gd": 0.05, "Y": 0.25}, "threshold_shift_V": -1.234, "largest_force_left_eV_per_angstrom": 0.769, "dopants": {"Gd": {"effective_coordination_number": 5.61, "oxygen_bond_angstrom": 2.284, "share_of_its_oxygens_on_Si": 0.35, "share_of_its_oxygens_on_Hf": 0.75}, "Y": {"effective_coordination_number": 4.81, "oxygen_bond_angstrom": 2.236, "share_of_its_oxygens_on_Si": 0.75, "share_of_its_oxygens_on_Hf": 0.38}}, "Si_O_Si_bridges": 40, "oxygens_on_one_Si": 16, "O_O_bonds": 0}, "structure_from_the_learned_potentials": {"cell_angstrom": [10.5, 10.5, 29.0], "elements": "O O O O O O Si O O O O O Si Si O O Si O O Si O O Si Si O O O Si O Si Si O O O O O Si O O O Si O O Si Si Si O Si Si Si Si Si O O Si Si O O O O O Si O O Si O O O O O O O Hf O Hf Hf O Hf Hf Hf O Hf O O O O O O O Hf Hf O Hf Hf O O O O Hf O O O Hf O O O O Hf O O O O O Hf O O O Hf Hf Hf O Hf O O O Hf Hf O O O O O O O O O O Hf Hf O O O Hf O O O Gd Y O O Gd O O Y Gd Gd O O Y O O O Y O", "tags": "11011101000011110100001111110101011001101010001011111001111110011000000121112121222212212121211121221121211211122111211112222122112212222121112211111111111111111111", "positions_angstrom": [[8.925, 3.41, 11.664], [3.396, 9.512, 13.271], [5.738, 10.232, 6.194], [5.874, 7.783, 14.071], [2.026, 5.865, 11.574], [4.543, 2.266, 10.017], [6.43, 6.566, 7.422], [5.363, 1.304, 12.756], [1.25, 0.537, 7.307], [0.655, 1.933, 5.186], [3.642, 8.702, 6.632], [6.142, 5.999, 8.944], [3.408, 1.962, 16.208], [4.922, 6.458, 9.897], [10.063, 1.314, 8.997], [7.63, 1.206, 11.455], [0.728, 7.141, 7.823], [2.17, 1.799, 9.413], [9.621, 7.134, 5.276], [8.644, 1.46, 8.161], [10.139, 5.967, 7.58], [3.02, 0.403, 5.514], [2.996, 5.854, 15.595], [8.938, 10.247, 14.371], [6.419, 9.411, 11.996], [7.482, 0.344, 13.952], [10.17, 7.136, 11.571], [2.617, 4.756, 12.626], [0.461, 9.756, 5.081], [6.271, 7.874, 12.52], [0.999, 1.764, 8.343], [4.242, 4.982, 10.034], [2.16, 6.698, 7.17], [1.031, 7.183, 9.4], [6.43, 3.682, 11.044], [4.944, 6.432, 6.708], [1.363, 0.512, 5.69], [7.849, 2.477, 9.182], [9.436, 9.321, 13.067], [7.773, 0.113, 7.935], [3.614, 1.027, 9.506], [8.379, 9.39, 5.764], [1.697, 3.443, 12.786], [7.14, 9.61, 6.822], [4.124, 10.233, 6.571], [3.674, 7.267, 7.343], [4.726, 1.873, 17.111], [10.28, 2.947, 6.171], [1.181, 7.147, 10.994], [9.337, 7.723, 12.831], [2.576, 9.871, 11.925], [7.728, 2.706, 10.801], [4.017, 3.889, 12.191], [0.056, 8.493, 7.227], [9.87, 8.713, 5.775], [4.839, 3.674, 10.775], [10.005, 0.92, 14.57], [1.822, 8.548, 11.432], [3.0, 5.467, 14.004], [7.808, 7.177, 12.455], [8.718, 9.256, 15.635], [9.252, 5.818, 6.224], [8.962, 2.128, 6.709], [5.369, 7.092, 11.336], [6.662, 0.429, 12.54], [9.746, 4.379, 5.58], [3.961, 7.389, 8.938], [6.796, 8.162, 7.485], [7.65, 5.815, 6.629], [4.055, 0.388, 8.065], [0.745, 3.134, 7.487], [3.532, 10.394, 10.662], [5.106, 6.612, 22.389], [8.525, 4.108, 19.821], [5.313, 0.181, 18.242], [8.51, 5.667, 18.339], [5.105, 2.728, 23.862], [6.874, 8.234, 19.796], [3.355, 4.024, 23.492], [1.404, 0.182, 18.191], [1.606, 2.729, 23.864], [6.857, 9.275, 23.49], [10.356, 0.245, 22.104], [6.855, 2.774, 21.908], [2.095, 2.018, 17.137], [5.108, 7.98, 23.86], [5.105, 10.42, 23.914], [3.344, 10.169, 18.473], [3.354, 2.773, 21.907], [1.656, 5.571, 18.63], [3.356, 9.274, 23.49], [8.548, 6.602, 16.561], [6.853, 4.024, 23.492], [10.281, 2.982, 19.753], [5.201, 9.39, 19.9], [10.268, 4.374, 18.06], [3.356, 0.246, 22.1], [6.884, 1.608, 18.295], [8.604, 6.61, 22.39], [10.359, 8.025, 21.903], [1.501, 9.392, 19.889], [8.662, 1.652, 20.304], [10.356, 9.272, 23.491], [1.678, 1.617, 20.064], [3.357, 5.497, 22.103], [8.584, 6.788, 20.078], [4.956, 1.613, 20.081], [1.605, 6.61, 22.388], [0.049, 6.868, 18.227], [6.99, 4.268, 14.533], [3.373, 4.331, 18.379], [8.606, 7.979, 23.861], [8.605, 10.421, 23.919], [6.811, 2.997, 19.746], [3.688, 3.172, 15.17], [1.494, 4.143, 20.039], [10.356, 2.772, 21.91], [3.31, 9.236, 15.325], [10.337, 8.21, 19.791], [3.333, 2.938, 19.853], [9.802, 6.892, 14.127], [5.107, 1.361, 22.389], [3.357, 8.024, 21.905], [1.605, 5.17, 23.915], [5.105, 5.17, 23.916], [4.965, 5.658, 18.676], [1.606, 1.36, 22.392], [8.607, 2.73, 23.865], [6.606, 6.915, 18.234], [5.149, 4.174, 20.094], [8.602, 5.17, 23.918], [6.854, 5.496, 22.102], [1.567, 6.865, 20.295], [6.859, 8.025, 21.904], [1.605, 7.979, 23.859], [6.858, 0.248, 22.102], [1.606, 10.42, 23.917], [3.332, 8.45, 19.819], [10.355, 4.024, 23.494], [3.212, 0.779, 15.139], [5.099, 6.892, 20.302], [8.6, 9.303, 20.12], [8.608, 1.362, 22.393], [10.353, 5.497, 22.104], [1.628, 9.644, 16.398], [10.007, 3.634, 14.404], [5.718, 3.813, 16.024], [0.378, 3.243, 16.304], [2.478, 7.4, 15.54], [3.294, 6.975, 18.43], [10.475, 7.869, 16.207], [6.965, 9.445, 18.028], [10.3, 1.709, 18.093], [10.444, 2.143, 12.801], [8.613, 0.316, 18.546], [6.799, 8.046, 16.156], [4.944, 9.416, 16.44], [6.688, 4.416, 17.996], [8.585, 4.935, 13.495], [1.688, 0.694, 12.295], [10.254, 9.422, 18.073], [1.756, 5.136, 16.431], [3.433, 1.863, 13.249], [4.497, 5.689, 16.3]]}, "structure_after_r2SCAN": {"cell_angstrom": [10.5, 10.5, 29.0], "elements": "O O O O O O Si O O O O O Si Si O O Si O O Si O O Si Si O O O Si O Si Si O O O O O Si O O O Si O O Si Si Si O Si Si Si Si Si O O Si Si O O O O O Si O O Si O O O O O O O Hf O Hf Hf O Hf Hf Hf O Hf O O O O O O O Hf Hf O Hf Hf O O O O Hf O O O Hf O O O O Hf O O O O O Hf O O O Hf Hf Hf O Hf O O O Hf Hf O O O O O O O O O O Hf Hf O O O Hf O O O Gd Y O O Gd O O Y Gd Gd O O Y O O O Y O", "tags": "11011101000011110100001111110101011001101010001011111001111110011000000121112121222212212121211121221121211211122111211112222122112212222121112211111111111111111111", "positions_angstrom": [[8.75, 3.402, 11.6], [3.233, 9.567, 13.138], [5.738, 10.232, 6.194], [5.518, 7.623, 13.887], [1.624, 5.54, 11.376], [4.543, 2.118, 10.028], [6.43, 6.566, 7.422], [5.124, 1.276, 12.813], [1.25, 0.537, 7.307], [0.655, 1.933, 5.186], [3.642, 8.702, 6.632], [6.142, 5.999, 8.944], [2.85, 1.683, 16.078], [4.853, 6.366, 9.842], [10.057, 1.324, 8.997], [7.422, 1.206, 11.484], [0.728, 7.141, 7.823], [2.177, 1.841, 9.388], [9.621, 7.134, 5.276], [8.644, 1.46, 8.161], [10.139, 5.967, 7.58], [3.02, 0.403, 5.514], [2.546, 5.593, 15.376], [8.652, 10.072, 14.375], [6.188, 9.393, 11.949], [7.246, 0.271, 13.936], [9.949, 7.168, 11.397], [2.237, 4.461, 12.433], [0.461, 9.756, 5.081], [6.045, 7.829, 12.406], [0.999, 1.764, 8.343], [4.162, 4.892, 9.926], [2.16, 6.698, 7.17], [0.999, 7.216, 9.374], [6.262, 3.669, 11.016], [4.944, 6.432, 6.708], [1.363, 0.512, 5.69], [7.778, 2.43, 9.17], [9.186, 9.234, 13.031], [7.773, 0.113, 7.935], [3.552, 0.957, 9.492], [8.379, 9.39, 5.764], [1.374, 3.107, 12.542], [7.14, 9.61, 6.822], [4.124, 10.233, 6.571], [3.674, 7.267, 7.343], [4.24, 1.451, 16.818], [10.28, 2.947, 6.171], [0.982, 6.976, 10.949], [9.109, 7.644, 12.69], [2.339, 9.685, 11.793], [7.552, 2.693, 10.774], [3.686, 3.686, 12.029], [0.056, 8.493, 7.227], [9.87, 8.713, 5.775], [4.68, 3.578, 10.731], [9.731, 0.748, 14.614], [1.833, 8.193, 11.541], [2.573, 5.194, 13.796], [7.574, 7.148, 12.363], [8.331, 9.009, 15.552], [9.252, 5.818, 6.224], [8.962, 2.128, 6.709], [5.188, 7.018, 11.266], [6.417, 0.404, 12.536], [9.746, 4.379, 5.58], [3.961, 7.389, 8.938], [6.796, 8.162, 7.485], [7.65, 5.815, 6.629], [4.055, 0.388, 8.065], [0.745, 3.134, 7.487], [3.301, 10.264, 10.56], [4.509, 6.143, 22.044], [7.957, 3.668, 19.453], [4.764, -0.221, 17.996], [7.97, 5.217, 18.002], [4.508, 2.259, 23.518], [6.32, 7.78, 19.494], [2.759, 3.555, 23.148], [0.885, -0.245, 18.068], [1.009, 2.26, 23.52], [6.26, 8.806, 23.145], [9.759, -0.224, 21.759], [6.259, 2.305, 21.563], [1.681, 1.726, 17.198], [4.511, 7.511, 23.515], [4.509, 9.951, 23.57], [2.805, 9.736, 18.221], [2.757, 2.304, 21.563], [1.078, 5.129, 18.334], [2.759, 8.805, 23.145], [8.021, 6.012, 16.107], [6.257, 3.555, 23.148], [9.689, 2.534, 19.449], [4.654, 8.936, 19.616], [9.743, 3.91, 17.748], [2.759, -0.223, 21.756], [6.332, 1.175, 18.0], [8.007, 6.141, 22.046], [9.762, 7.556, 21.559], [0.969, 8.902, 19.656], [8.089, 1.21, 19.97], [9.759, 8.803, 23.146], [1.077, 1.123, 19.812], [2.76, 5.028, 21.758], [8.011, 6.324, 19.77], [4.366, 1.162, 19.752], [1.008, 6.141, 22.043], [-0.586, 6.4, 17.941], [6.594, 3.875, 14.222], [2.795, 3.964, 18.079], [8.009, 7.51, 23.516], [8.008, 9.952, 23.574], [6.235, 2.558, 19.421], [3.103, 2.899, 15.032], [0.931, 3.644, 19.703], [9.76, 2.303, 21.566], [2.824, 9.046, 15.115], [9.768, 7.736, 19.506], [2.731, 2.497, 19.492], [9.61, 6.766, 13.935], [4.51, 0.892, 22.045], [2.76, 7.554, 21.561], [1.009, 4.701, 23.571], [4.508, 4.701, 23.572], [4.407, 5.223, 18.341], [1.009, 0.891, 22.047], [8.01, 2.26, 23.52], [6.12, 6.458, 17.93], [4.557, 3.706, 19.727], [8.005, 4.701, 23.574], [6.258, 5.027, 21.758], [0.964, 6.375, 19.971], [6.262, 7.556, 21.56], [1.008, 7.51, 23.514], [6.261, -0.221, 21.757], [1.01, 9.951, 23.573], [2.807, 8.006, 19.522], [9.758, 3.555, 23.149], [2.434, 0.573, 14.985], [4.52, 6.439, 19.958], [8.035, 8.835, 19.796], [8.011, 0.893, 22.048], [9.757, 5.028, 21.76], [1.116, 9.299, 16.201], [9.712, 3.374, 14.217], [5.27, 3.406, 15.701], [-0.125, 2.666, 16.088], [2.149, 7.173, 15.241], [2.713, 6.569, 18.116], [10.176, 7.495, 15.977], [6.376, 8.998, 17.763], [9.783, 1.257, 17.809], [10.069, 1.91, 12.638], [8.076, -0.156, 18.179], [6.37, 7.625, 15.921], [4.437, 9.151, 16.167], [6.138, 3.974, 17.689], [8.305, 4.826, 13.612], [1.295, 0.395, 12.081], [9.791, 8.959, 17.852], [1.236, 4.976, 16.173], [3.068, 1.579, 13.112], [4.044, 5.348, 16.063]]}, "run_times": ["melt and quench of 2 cells with the learned potential PET-MAD, 64 runs (164 atoms): 1,919 to 4,267 s each on 4 vCPUs (AMD EPYC, Intel Xeon).", "r²SCAN relaxation in VASP, 128 runs (164 atoms): 941 to 3,904 s each on 16 vCPUs (AMD EPYC, Intel Xeon).", "HSE06 single point in VASP, 4 runs (164 atoms): 1,253 to 2,311 s each on 16 vCPUs (AMD EPYC, Intel Xeon)."]}